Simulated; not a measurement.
{"formula": "C11H12O3", "space_group": "C2", "property": "Bader charges", "method": {"name": "r²SCAN+rVV10, with Bader's analysis of the density", "program": "our DFT code", "known_error": "In our tests on over 100 crystals, our DFT code's and VASP's mean charges of an element differed by 0.01 e in the median, and by about 0.3 e at most, in perchlorates, where our DFT code's match a calculation with all the electrons."}, "notes": ["Sites are numbered by element in the order of the structure's list, and are given only where an element's atoms differ by 0.05 e or more.", "A Bader charge is not an oxidation state: in a salt it's usually smaller, and in an alloy it also counts how the atoms share the space.", "Our own script averages the atoms' charges, and gives any maximum of the density on a bond between two like atoms of a non-metal or metalloid to those atoms.", "The remaining notes are on the crystal's structure and ground state.", "In a crystal of molecules, the gap in r²SCAN+rVV10 was typically 35 to 45% narrower than by G₀W₀ in our tests."], "structure": {"cell": {"a": 31.974, "b": 3.731, "c": 7.378, "beta": 98.33}, "sites": [["C", "4c", 0.0378, -0.0006, 0.3429], ["C", "4c", 0.0575, 0.5, 0.8642], ["C", "4c", 0.0868, 0.2506, 0.1642], ["C", "4c", 0.0944, 0.4154, -0.0017], ["C", "4c", 0.1201, 0.1832, 0.3038], ["C", "4c", 0.1362, 0.4964, 0.9739], ["C", "4c", 0.1448, 0.6828, 0.8026], ["C", "4c", 0.1615, 0.2584, 0.2807], ["C", "4c", 0.1698, 0.4109, 0.1135], ["C", "4c", 0.1957, 0.1586, 0.4323], ["C", "4c", 0.2133, 0.4599, 0.0769], ["H", "4c", 0.0044, 0.9309, 0.3196], ["H", "4c", 0.0269, 0.4791, 0.9164], ["H", "4c", 0.0443, 0.1882, 0.4565], ["H", "4c", 0.0566, 0.7582, 0.3739], ["H", "4c", 0.1141, 0.0574, 0.4296], ["H", "4c", 0.1197, 0.8734, 0.7571], ["H", "4c", 0.1447, 0.4916, 0.6899], ["H", "4c", 0.175, 0.8222, 0.822], ["H", "4c", 0.1827, 0.0099, 0.5381], ["H", "4c", 0.2121, 0.3944, 0.4947], ["H", "4c", 0.217, 0.4892, 0.9318], ["H", "4c", 0.2199, -0.0039, 0.3818], ["O", "4c", 0.0467, 0.1589, 0.1754], ["O", "4c", 0.058, 0.5904, 0.7049], ["O", "4c", 0.2449, 0.4605, 0.1925]], "relaxed_in": "r²SCAN+rVV10", "starting_structure": "a measured one from the Crystallography Open Database"}, "values": {"mean_charges_e": {"C": 0.26, "H": 0.06, "O": -1.18}, "charges_of_unlike_sites_e": {"C1": 0.41, "C2": 0.99, "C3": 0.55, "C4": -0.02, "C5": -0.01, "C6": 0.0, "C7": -0.03, "C8": 0.0, "C9": -0.03, "C10": 0.0, "C11": 0.98, "H1": 0.09, "H2": 0.07, "H3": 0.08, "H4": 0.05, "H5": 0.06, "H6": 0.06, "H7": 0.04, "H8": 0.04, "H9": 0.02, "H10": 0.06, "H11": 0.08, "H12": 0.07}, "mean_basin_volumes_Å3": {"C": 9.0, "H": 5.9, "O": 16.2}}, "ground_state": {"method": "r²SCAN+rVV10", "program": "our DFT code", "energy_above_hull_meV_per_atom": 213, "magnetic_order": "none"}, "notes_on_the_results": {"notes": ["The remaining notes are on the crystal's structure and ground state.", "Its volume ends 9% smaller than in the measured structure from which it began. The calculation leaves out thermal and zero-point expansion."]}, "run_times": {"this_property": ["Our DFT code, r²SCAN+rVV10 single point with Bader charges (52 atoms, 100 k-points): 25 s on 16 vCPUs (AMD EPYC)."]}}